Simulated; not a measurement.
{"formula": "Hf2V4Si3C3", "space_group": "C2/c", "property": "electric field gradients and quadrupole couplings", "method": {"name": "r²SCAN", "program": "dft", "known_error": "In our tests on 74 crystals, none a known magnet or with a U, 83 quadrupole couplings lay typically 10% from the measured ones, but small ones can be far off, and in four salts with nearly degenerate d orbitals Fe's Mössbauer splittings were mostly 1.6 to 3 times too large."}, "notes": ["The gradients are for atoms at rest. Vzz is the tensor's principal value of largest size. A coupling is the size of eQVzz/h, for the isotope's tabulated quadrupole moment Q (Stone, IAEA, INDC(NDS)-0833, 2021). A site's number counts its element's sites in the structure's order.", "Spin–orbit coupling is left out, which can move the gradients at and beside Hf. In our tests it moved some heavy elements' by next to nothing, and Bi's in Bi₂Se₃ by over half.", "The gradients are those of the magnetic state, whose order, uneven filling of the orbitals or slight distortion can give a site a gradient or an asymmetry that the structure's symmetry forbids. Where it makes a site's atoms differ, the largest is given. An NQR line leaves out the hyperfine field of that order, which would split it."], "caution": "The crystal's structure or ground state is in some doubt; see the notes after the results.", "structure": {"cell": {"a": 8.975, "b": 5.181, "c": 12.979, "beta": 103.72}, "sites": [["Hf", "8f", 0.0417, 0.0809, 0.885], ["V", "8f", 0.1117, 0.4108, 0.083], ["V", "8f", 0.2243, 0.4203, 0.4169], ["Si", "4e", 0, 0.4517, 0.25], ["Si", "8f", 0.2306, 0.1446, 0.2506], ["C", "4c", 0.25, 0.25, 0], ["C", "8f", 0.0848, 0.2538, 0.4999]], "relaxed_in": "r²SCAN", "starting_structure": "a calculated one from the Open Quantum Materials Database"}, "values": {"sites": {"Hf": {"Vzz_1e21_V_per_m2": -5.85, "asymmetry": 0.61, "isotope": "177Hf", "quadrupole_coupling_size_MHz": 477, "highest_NQR_line_MHz": 98.1}, "V1": {"Vzz_1e21_V_per_m2": -1.18, "asymmetry": 0.39, "Vzz_axis": "at 85° to its shortest bond (to C)", "isotope": "51V", "quadrupole_coupling_size_MHz": 1.48, "highest_NQR_line_MHz": 0.313}, "V2": {"Vzz_1e21_V_per_m2": -1.17, "asymmetry": 0.59, "Vzz_axis": "at 85° to its shortest bond (to C)", "isotope": "51V", "quadrupole_coupling_size_MHz": 1.47, "highest_NQR_line_MHz": 0.303}, "Si1": {"Vzz_1e21_V_per_m2": -6.06, "asymmetry": 0.12}, "Si2": {"Vzz_1e21_V_per_m2": -6.04, "asymmetry": 0.12}, "C1": {"Vzz_1e21_V_per_m2": 0.73, "asymmetry": 0.67}, "C2": {"Vzz_1e21_V_per_m2": 0.53, "asymmetry": 0.76}}}, "ground_state": {"method": "r²SCAN", "program": "dft", "energy_above_hull_meV_per_atom": 82, "magnetic_order": "antiferromagnetic", "kind_of_order_is_decided_in_this_method": false}, "notes_on_the_results": {"notes": ["By Löwdin's projections, V1's d orbitals hold 3.95 electrons, and dxy + dx²−y² − (dxz + dyz)/2 − dz² is −0.08, with z along the axis of Vzz; V2's d orbitals hold 3.95 electrons, and dxy + dx²−y² − (dxz + dyz)/2 − dz² is −0.08, with z along the axis of Vzz. These counts move charge from anions to cations, so they compare only between sites with like neighbours, and to about 0.03 electron. A positive imbalance makes Vzz more positive, but uneven p orbitals, which aren't counted, often outweigh it.", "At Hf, Si1, Si2, C1 and C2, a coarser mesh of k-points may change the gradient by up to a quarter, or by 0.04 × 10²¹ V/m² where it is small.", "The remaining notes are on the crystal's structure and ground state.", "The magnetic order is undecided, since the lowest states are too close to rank with confidence. DFT often gives a metal weak moments that the real one lacks, so this one's may not be real."]}, "run_times": {"this_property": ["r²SCAN single point with electric field gradients, 2 runs (24 atoms, spin-polarised): 2.2 min (300 k-points) and 9.0 min (720 k-points) on 16 vCPUs.", "r²SCAN single point (24 atoms, 300 k-points, spin-polarised): 5.8 min on 16 vCPUs (Intel Xeon).", "Together these used 4.6 vCPU-hours."]}}